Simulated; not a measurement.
{"formula": "ZrGeSi", "space_group": "Cmcm", "property": "Bader charges", "method": {"name": "r²SCAN, with Bader's analysis of the density", "program": "our DFT code", "known_error": "In our tests on over 100 crystals, our DFT code's and VASP's mean charges of an element differed by 0.01 e in the median, and by about 0.3 e at most, in perchlorates, where our DFT code's match a calculation with all the electrons."}, "notes": ["A Bader charge is not an oxidation state: in a salt it's usually smaller, and in an alloy it also counts how the atoms share the space.", "Our own script averages the atoms' charges, and gives any maximum of the density on a bond between two like atoms of a non-metal or metalloid to those atoms.", "Electrons between the atoms, as in an electride, count as an atom's unless the density has a maximum there."], "values": {"mean_charges_e": {"Zr": 1.46, "Ge": -0.54, "Si": -0.91}, "mean_basin_volumes_Å3": {"Zr": 14.1, "Ge": 19.2, "Si": 19.2}}, "structure": {"cell": {"a": 3.761, "b": 15.028, "c": 3.718}, "sites": [["Zr", "4c", 0, 0.103, 0.25], ["Ge", "4c", 0, 0.7496, 0.25], ["Si", "4c", 0, 0.4494, 0.25]], "relaxed_in": "r²SCAN", "starting_structure": "a calculated one from the Alexandria database"}, "ground_state": {"method": "r²SCAN", "program": "our DFT code", "energy_above_hull_meV_per_atom": 8, "magnetic_order": "none"}, "run_times": {"this_property": ["Our DFT code, r²SCAN single point with Bader charges (6 atoms, 880 k-points): 17 s on 4 vCPUs (AMD EPYC)."]}}